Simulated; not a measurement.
{"formula": "Y8Cu7MgO20", "space_group": "P1", "property": "magnetic ground state among collinear orders", "method": {"name": "r²SCAN", "program": "dft", "known_error": "On insulators without a U in our tests, it told rightly whether a magnet has a net moment or is an antiferromagnet in 124 of 135, missed measured ordered moments by 0.4 μB on average, and gave an order to 9 of 22 that really have none. Its competing phases and elements may have used any of our builds. Put on one zero, their energies agreed within 0.13 meV per atom in nine of ten, but about one magnetic run in fifty ended in another state."}, "notes": ["The moments are spins alone, and a site's is that within a sphere whose radius is about 0.4 of its atom's shortest bond.", "A label such as Cu1 counts that element's sites, in the structure's order."], "caution": "Some of these results are doubtful; see the notes after them.", "values": {"magnetic_order": "ferrimagnetic", "kind_of_order_is_decided_in_this_method": false, "net_moment_μB_per_formula_unit": 1.0, "magnetisation_T": 0.025, "site_moments_μB": {"Cu1": 0.64, "Cu2": 0.64, "Cu3": -0.64, "Cu4": -0.64, "Cu5": -0.63, "Cu6": 0.64, "Cu7": 0.64, "O1": 0.16, "O2": 0.08, "O3": -0.07, "O4": 0.08, "O5": 0.08, "O6": 0.17, "O7": 0.16, "O8": -0.18, "O9": 0.18, "O10": -0.21, "O11": -0.07, "O12": -0.09, "O13": -0.08, "O15": -0.07, "O16": -0.06, "O17": -0.15, "O18": 0.18, "O19": 0.16, "O20": 0.08}, "list_of_orders": [{"order": "the ground state's order (spins opposed in none of the Cu2–Cu7 pairs at 2.82 Å, none of the Cu1–Cu1 pairs at 3.50 Å, all of the Cu2–Cu4 pairs at 5.72 Å and all of the Cu1–Cu3 pairs at 5.79 Å)", "energy_meV_per_magnetic_atom": -0.7}, {"order": "spins opposed in none of the Cu2–Cu7 pairs at 2.82 Å, none of the Cu1–Cu1 pairs at 3.50 Å, none of the Cu2–Cu4 pairs at 5.72 Å and all of the Cu1–Cu3 pairs at 5.79 Å", "energy_meV_per_magnetic_atom": -0.4}, {"order": "spins opposed in none of the Cu2–Cu7 pairs at 2.82 Å, none of the Cu1–Cu1 pairs at 3.50 Å, all of the Cu2–Cu4 pairs at 5.72 Å and none of the Cu1–Cu3 pairs at 5.79 Å", "energy_meV_per_magnetic_atom": -0.3}, {"order": "parallel spins", "energy_meV_per_magnetic_atom": 0}, {"order": "spins opposed in all of the Cu2–Cu7 pairs at 2.82 Å, none of the Cu1–Cu1 pairs at 3.50 Å, all of the Cu2–Cu4 pairs at 5.72 Å and all of the Cu1–Cu3 pairs at 5.79 Å", "energy_meV_per_magnetic_atom": 1.7}]}, "structure": {"cell": {"a": 3.496, "b": 10.795, "c": 12.493, "alpha": 90.37, "beta": 90.09, "gamma": 90.28}, "sites": [["Y", "1a", 0, 0, 0], ["Y", "1a", 0.0035, 0.1671, 0.6753], ["Y", "1a", 0.0369, 0.6681, 0.6698], ["Y", "1a", 0.0386, 0.5013, 0.0074], ["Y", "1a", 0.496, 0.4152, 0.5036], ["Y", "1a", 0.4893, 0.2475, 0.177], ["Y", "1a", 0.553, 0.7502, 0.1746], ["Y", "1a", 0.549, 0.9155, 0.5034], ["Cu", "1a", 0.1123, 0.9687, 0.2866], ["Cu", "1a", 0.1154, 0.6963, 0.3888], ["Cu", "1a", 0.4395, 0.2222, 0.8903], ["Cu", "1a", 0.4407, 0.9464, 0.7842], ["Cu", "1a", 0.6121, 0.4516, 0.7882], ["Cu", "1a", 0.9277, 0.1952, 0.3915], ["Cu", "1a", 0.9318, 0.4689, 0.2879], ["Mg", "1a", 0.5241, 0.7104, 0.885], ["O", "1a", -0.0017, 0.5312, 0.4382], ["O", "1a", -0.0023, 0.3804, 0.15], ["O", "1a", -0.0013, 0.6061, 0.8456], ["O", "1a", 0.049, 0.8829, 0.1466], ["O", "1a", 0.0437, 0.7837, 0.5247], ["O", "1a", 0.0502, 0.0306, 0.4363], ["O", "1a", 0.0533, 0.6335, 0.2407], ["O", "1a", 0.1312, 0.0842, 0.8379], ["O", "1a", 0.4273, 0.8338, 0.3379], ["O", "1a", 0.5057, 0.2839, 0.7416], ["O", "1a", 0.5047, 0.1358, 0.0277], ["O", "1a", 0.5033, 0.8857, 0.9328], ["O", "1a", 0.5084, 0.0361, 0.6478], ["O", "1a", 0.5357, 0.6299, 0.0316], ["O", "1a", 0.537, 0.7817, 0.7306], ["O", "1a", 0.5422, 0.5311, 0.6522], ["O", "1a", 0.5507, 0.3911, 0.9325], ["O", "1a", 0.6198, 0.3326, 0.3402], ["O", "1a", 0.9853, 0.1333, 0.2419], ["O", "1a", 0.9986, 0.2833, 0.5294]], "relaxed_in": "r²SCAN", "starting_structure": "a calculated one from the Materials Project"}, "ground_state": {"method": "r²SCAN", "program": "dft", "energy_above_hull_meV_per_atom": 41}, "notes_on_the_results": {"notes": ["By their coarse meshes of k-points, the list's energies can be several meV off.", "The magnetic order is undecided, since the lowest states are too close to rank with confidence. One of them has opposed spins and no net moment, and the values are for another. Spins are parallel out to 5.48 Å, and opposed in all of the Cu2–Cu4 pairs at 5.72 Å and in all of the Cu5–Cu6 pairs at 5.77 Å.", "This is the lowest state found from 50 collinear starts. The list's distances and energies, per Cu, are from rougher runs with fewer k-points, on the structure relaxed from parallel spins. With the full k-points, and relaxed only where that promised a gain, this state lies 0.7 meV per Cu below parallel spins. Relaxing this order promised next to no gain, so its structure is the one to which the parallel start relaxed. In the rougher runs, an opposed order at +1.0 meV per Cu has a gap in r²SCAN that is 0.16 eV wider than parallel spins'. The list leaves out further states, from +0.8 up.", "Without a U, the gap in r²SCAN of a compound with moments on an open d shell can be several times too narrow."]}}